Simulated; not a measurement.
{"formula": "La2Rh5SnB2", "space_group": "P4/mbm", "property": "orbital make-up of the electronic states", "method": {"name": "r²SCAN, with Löwdin's projections of the states", "program": "our DFT code", "known_error": "In our tests on 61 crystals, our DFT code and VASP agreed within 0.05 eV on a centre and 1 point on a share nine times in ten, but another choice of orbitals often changes a share by 10 to 60% of itself, and typically moves a centre by 0.1 eV, or by 0.3 for an early metal's d and 0.7 for a metal's p."}, "notes": ["Our DFT code projects the states on free atoms' orbitals, made orthogonal by Löwdin's method, and our own script averages over energy, so counts and shares are approximate.", "A shell's centre is the mean energy of the middle 80% of its filled states, over all its element's atoms, and its marks are the means around their 10% and 90% points. Its count includes its share of the bonds, so a formally empty shell has one too.", "Energies are from the Fermi level, and states are counted down to −12 eV, or −17 for La 5d, Sn 5s, Sn 5p and B 2p. A shell may have gaps between its marks, so its centre is a mean and needn't be a level. Weight in a distant band can pull a mark far out, and the centre too.", "Densities of states are of both spins, and are converged to about 5%, except beside narrow peaks and in dips. Those at the Fermi level are averaged over about 0.1 eV, so beside a steep edge they take in its tail.", "The rest of the states lies in shells that aren't named, such as most elements' outer s, or in no orbital, as between the atoms. Most metals' empty p shells aren't projected on, so their neighbours' counts and shares take in part of that weight.", "The d shell of La is wide enough to take in part of the neighbours' states, so its weight in the filled states and at the Fermi level can be too high.", "The f shell of La is empty in the free atom, so its count is mixed in from other states, and its weight in the filled states and at the Fermi level depends much on the projection.", "These states are calculated without spin–orbit coupling, which would split Sn 5p."], "structure": {"cell": {"a": 9.805, "c": 3.293}, "sites": [["La", "4g", 0.1773, 0.6773, 0], ["Rh", "2c", 0, 0.5, 0.5], ["Rh", "8j", 0.0702, 0.2303, 0.5], ["Sn", "2a", 0, 0, 0], ["B", "4g", 0.3813, 0.8813, 0]], "relaxed_in": "r²SCAN", "starting_structure": "a calculated one from the Alexandria database"}, "values": {"filled_shells": {"La 5d": {"electrons_per_atom": 2.2, "centre_eV": -3.49, "lower_mark_eV": -7.2, "upper_mark_eV": -1.2}, "La 4f": {"electrons_per_atom": 0.3, "centre_eV": -2.53, "lower_mark_eV": -4.5, "upper_mark_eV": -1.0}, "Rh 4d": {"electrons_per_atom": 8.2, "centre_eV": -2.88, "lower_mark_eV": -5.0, "upper_mark_eV": -1.3}, "Sn 5s": {"electrons_per_atom": 1.3, "centre_eV": -8.15, "lower_mark_eV": -9.6, "upper_mark_eV": -4.6}, "Sn 5p": {"electrons_per_atom": 2.7, "centre_eV": -3.36, "lower_mark_eV": -6.3, "upper_mark_eV": -1.0}, "B 2p": {"electrons_per_atom": 2.3, "centre_eV": -4.02, "lower_mark_eV": -6.3, "upper_mark_eV": -1.3}}, "states_at_the_fermi_level_per_eV_per_atom": 0.31, "mean_states_per_eV_per_atom_in_ranges_from_the_fermi_level": {"−1.5 to 0 eV": 0.46, "−0.3 to 0 eV": 0.34, "0 to 0.3 eV": 0.29, "0 to 1.5 eV": 0.44}, "shares_at_the_fermi_level_percent": {"Rh 4d": 59, "La 5d": 11, "B 2p": 10, "Sn 5p": 7, "Sn 5s": 2, "La 4f": 1, "the rest": 10}, "states_at_the_fermi_level_per_eV_per_atom_of_its_element": {"La 5d": 0.17, "La 4f": 0.022, "Rh 4d": 0.37, "Sn 5s": 0.056, "Sn 5p": 0.22, "B 2p": 0.16}}, "ground_state": {"method": "r²SCAN", "program": "our DFT code", "energy_above_hull_meV_per_atom": 50, "magnetic_order": "none"}, "notes_on_the_results": {"notes": ["Within 1.5 eV of the Fermi level the density of states, per eV and atom and averaged over about 0.1 eV, is highest (1.01) at the lower end of that range. Within 1.5 eV of the Fermi level it is lowest (0.28) at +0.15 eV."]}, "run_times": {"this_property": ["Our DFT code, r²SCAN single point with density of states (20 atoms, 176 k-points, 980-point k-mesh for the density of states): 73 s on 16 vCPUs (Intel Xeon)."]}}